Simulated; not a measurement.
{"formula": "Bi2CuO4", "space_group": "I4/mmm", "property": "Bader charges", "method": {"name": "r²SCAN+U (U = 3 eV on Cu), with Bader's analysis of the density", "program": "our DFT code", "known_error": "In our tests on over 100 crystals, our DFT code's and VASP's mean charges of an element differed by 0.01 e in the median, and by about 0.3 e at most, in perchlorates, where our DFT code's match a calculation with all the electrons."}, "notes": ["Sites are numbered by element in the order of the structure's list, and are given only where an element's atoms differ by 0.05 e or more.", "A Bader charge is not an oxidation state: in a salt it's usually smaller, and in an alloy it also counts how the atoms share the space.", "Our own script averages the atoms' charges, and gives any maximum of the density on a bond between two like atoms of a non-metal or metalloid to those atoms.", "The values leave out spin–orbit coupling.", "The remaining notes are on the crystal's structure and ground state.", "In our tests on ten oxides and oxychlorides of divalent Cu, the gap in r²SCAN with a U missed measured ones by 0.4 eV on average, and was from 1.0 too narrow to 0.4 too wide.", "r²SCAN+U can choose the wrong magnetic order, or give one to a crystal that really has none.", "Where Cu is beyond divalent, the gap and the moments can be false: r²SCAN with a U gave both to LaCuO₃, whose films are paramagnetic metals (Wang et al., arXiv:2504.07369, 2025)."], "caution": "The crystal's structure or ground state is in some doubt; see the notes after the results.", "structure": {"cell": {"a": 3.934, "c": 12.42}, "sites": [["Bi", "4e", 0, 0, 0.3519], ["Cu", "2a", 0, 0, 0], ["O", "4c", 0, 0.5, 0], ["O", "4d", 0, 0.5, 0.25]], "relaxed_in": "r²SCAN+U (U = 3 eV on Cu)", "starting_structure": "a calculated one from the Alexandria database"}, "values": {"mean_charges_e": {"Bi": 1.95, "Cu": 1.07, "O": -1.24}, "charges_of_unlike_sites_e": {"O1": -1.21, "O2": -1.27}, "mean_basin_volumes_Å3": {"Bi": 17.0, "Cu": 11.8, "O": 12.6}}, "ground_state": {"method": "r²SCAN+U", "program": "our DFT code", "energy_above_hull_meV_per_atom": 121, "magnetic_order": "antiferromagnetic"}, "notes_on_the_results": {"notes": ["The remaining notes are on the crystal's structure and ground state.", "The crystal lies 121 meV per atom above another structure of this formula, a measured one (COD 1006031) in space group P4/ncc."]}, "run_times": {"this_property": ["Our DFT code, r²SCAN+U single point with Bader charges (14 atoms, 200 k-points, spin-polarised): 23 s on 16 vCPUs (AMD EPYC)."]}}